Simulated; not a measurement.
{"formula": "NbTe2", "space_group": "C2/m", "property": "Raman spectrum", "method": {"name": "harmonic modes at Γ, from force constants by displacements in r²SCAN+rVV10", "program": "The DFT code, with our own scripts for the modes and their symmetries", "known_error": "In our tests on 8 metals, half of 23 measured Raman lines were met within 2.1%, but three were 13 to 15% off."}, "notes": ["Only a few kinds of bond are examined in naming a mode's motion, so it may also stretch others.", "The lines' areas aren't calculated.", "The k-points can move a metal's low modes far: in our tests a denser mesh raised one by half in one metal, and made a large imaginary one real in another.", "The values leave out spin–orbit coupling."], "caution": "Some of these results are doubtful; see the notes after them.", "values": {"lines_allowed_by_symmetry": 12, "strongest_line_cm-1": null, "strongest_line_percent_of_area": null, "strongest_line_efficiency_1e-9_per_cm_per_sr": null, "total_efficiency_1e-9_per_cm_per_sr": null, "lines": [{"frequency_cm-1": 57, "symmetry": "Ag", "kinetic_energy_and_motion": "Te 77%, Nb 23%"}, {"frequency_cm-1": 71, "symmetry": "Bg", "kinetic_energy_and_motion": "Te 73%, Nb 27%"}, {"frequency_cm-1": 91, "symmetry": "Ag", "kinetic_energy_and_motion": "Te 81%, Nb 19%"}, {"frequency_cm-1": 104, "symmetry": "Bg", "kinetic_energy_and_motion": "Te 96%"}, {"frequency_cm-1": 109, "symmetry": "Ag", "kinetic_energy_and_motion": "Te 98%"}, {"frequency_cm-1": 111, "symmetry": "Bg", "kinetic_energy_and_motion": "Te 98%"}, {"frequency_cm-1": 131, "symmetry": "Ag", "kinetic_energy_and_motion": "Te 97%"}, {"frequency_cm-1": 150, "symmetry": "Ag", "kinetic_energy_and_motion": "Te 98%"}, {"frequency_cm-1": 160, "symmetry": "Ag", "kinetic_energy_and_motion": "Te 94%"}, {"frequency_cm-1": 170, "symmetry": "Bg", "kinetic_energy_and_motion": "Nb 67%, Te 33%; stretches Nb–Te"}, {"frequency_cm-1": 220, "symmetry": "Ag", "kinetic_energy_and_motion": "Nb 74%, Te 26%; stretches Nb–Te"}, {"frequency_cm-1": 256, "symmetry": "Ag", "kinetic_energy_and_motion": "Nb 70%, Te 30%; stretches Nb–Te"}], "optical_modes_by_where_symmetry_allows_them": {"Raman": "8Ag + 4Bg", "infrared": "4Au + 8Bu"}}, "structure": {"cell": {"a": 14.75, "b": 3.677, "c": 9.444, "beta": 110.59}, "sites": [["Nb", "2a", 0, 0, 0], ["Nb", "4i", 0.362, 0, 0.7106], ["Te", "4i", 0.004, 0, 0.3067], ["Te", "4i", 0.2956, 0, 0.381], ["Te", "4i", 0.3516, 0, 0.9874]], "relaxed_in": "r²SCAN+rVV10", "starting_structure": "a measured one from the Crystallography Open Database"}, "ground_state": {"method": "r²SCAN+rVV10", "program": "dft", "energy_above_hull_meV_per_atom": 0, "magnetic_order": "none"}, "notes_on_the_results": {"notes": ["In r²SCAN+rVV10 the crystal has no gap, so any laser would be in resonance.", "A separate calculation of its harmonic spectrum, by frozen waves, found no imaginary mode at its own wavevectors."]}, "run_times": {"this_property": ["r²SCAN+rVV10 finite-difference Γ-point phonons with their ground state (9 atoms, 441 k-points): 11 min on 16 vCPUs (AMD EPYC)."]}}